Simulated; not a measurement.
{"property": "adsorption energy", "adsorbate": "HF", "adsorbate_name": "hydrogen fluoride", "adsorbate_formula": "HF", "surface": "bare monoclinic HfO₂(001)", "series": ["Adsorption of the hydrides of C, N, O and F on bare monoclinic HfO₂(001), changing the element", "Adsorption of the hydrogen halides on bare monoclinic HfO₂(001), changing the halogen", "Adsorption of fluorinating gases on bare monoclinic HfO₂(001), changing the gas", "Adsorption of HF on bare HfO₂, changing its form and face", "Adsorption of HF on monoclinic HfO₂(001), changing how the surface is ended"], "definition": "The energy of the slab with one adsorbate, less those of the relaxed clean slab and the free adsorbate, so that a negative one means binding. It has no zero-point, thermal or spin–orbit term.", "method": "Plane-wave PAW DFT, with a dipole correction and Gaussian smearing of 0.01 eV, extrapolated to none. r²SCAN+rVV10 relaxed the slabs at a cutoff of 570 eV with the Γ point. rev-vdW-DF2, RPBE-D3, HSE06-D3 and ωB97M-V are self-consistent single points on those structures, at 510 eV (570 for ωB97M-V). D3 is the dftd3 library's, with zero damping for RPBE and Becke–Johnson damping for HSE06. The free adsorbate is in a box, at Γ. The DFT code's cutoffs are the middle of a smooth edge, and its single points have its search for lower electronic states. The slab's runs have no spin, and that with the adsorbate was tested for a magnetic state.", "slab": "The slab was cut from the bulk crystal, with 4 trilayers, of which the lowest is held. Its back is bare and relaxed. Its cell has 64 O and 32 Hf, and one adsorbate on one side, which is 0.95 per nm².", "search": "The learned potential PET-MAD with D3 proposed poses from 80 starts and 24 further moves, and a second search proposed other sites for a product. DFT took a few steps in 7 trials, and went on to relax 3. The search was for the whole molecule, and didn't look for its reactions, whose products may lie much lower. Starts were put in contact, so a barrier may lie between the gas and a structure here.", "known_errors": "Against 25 measured energies of small molecules on bare MgO, TiO₂ and ZnO, r²SCAN+rVV10 passed our check. It missed them by 0.12 eV on average (20% of their mean), always binding too strongly, and changes between like cases by 0.08 eV (23%). The other methods' errors in the energies were 9% in rev-vdW-DF2, 17% in RPBE-D3, 24% in HSE06-D3 and 19% in ωB97M-V. None of those adsorbates split or took the slab's atoms, so this case counts as unchecked. In 76 adsorptions of molecules on silicon and, less often, its oxide and nitride, mostly weak ones, the mean differences from our values corrected to CCSD(T) were 8% (0.05 eV) for r²SCAN+rVV10, 10% for rev-vdW-DF2, 12% for ωB97M-V, 15% for RPBE-D3 and 17% for HSE06-D3. In 70 random cases, two searches that were at least as thorough as this one differed by over 0.05 eV in five (by up to 1.2 eV, or about 50%), and in a sixth only one of them found a minimum with the molecule whole. So a lower structure is missed in a few per cent or more. In 25 cases, 1.3 to 2 times the area moved the energy by 0.02 eV on average (1%), and 0.19 at most. In 27 cases on nine crystalline faces, a slab half as thick again moved it by 0.01 eV on average (1%) and 0.08 at most, but on rutile TiO₂(110) the thickness moved it by up to 0.3 eV (12%).", "notes": ["The energies here count from a higher, metastable form."], "outcome": "No start stayed whole when DFT relaxed it, even one that began with no bond to the surface, so there is no value for the whole adsorbate. The rest is for the lowest product of those starts or of the same at other sites, which needn't be the lowest that there is.", "energy_of_that_product_eV": {"r²SCAN+rVV10": -3.18, "rev-vdW-DF2": -2.82, "RPBE-D3": -2.61, "HSE06-D3": -3.14, "ωB97M-V": -3.16}, "agreement": "The 5 functionals agree on the sign. They span 0.57 eV, or 18% of r²SCAN+rVV10's value.", "in_r²SCAN+rVV10": {"geometry": {"about": "A bond here is a distance within 0.4 Å of the sum of two covalent radii, or 0.3 Å with H.", "binding": "It is split into F (bonded to the surface's Hf) and H (bonded to the surface's O). Within the adsorbate 1 F–H bond opened. Within the slab 1 Hf–O bond opened and 1 Hf–O bond formed.", "bonds_to_the_surface": {"adsorbate F to surface Hf (which had bonds to 5 O)": {"ang": [1.95], "bond_index_ICOBI": [0.72]}, "adsorbate H to surface O (which had bonds to 2 Hf)": {"ang": [0.97], "bond_index_ICOBI": [0.75]}}, "hydrogen_bonds_ang": [{"surface O–H···F": 1.95}], "height_of_its_lowest_F_over_the_outermost_O_ang": 0.61, "largest_move_in_the_slab_but_for_H_ang": {"O": 1.88}, "shortest_distance_to_its_periodic_images_ang": 8.24}, "rVV10's_term_within_the_whole_eV": -0.11, "bader_charges_e": {"net_on_the_adsorbate's_atoms": -0.11, "at_its_closest_bonds_before_and_after": {"adsorbate F": [-0.72, -0.76], "surface Hf (which had bonds to 5 O)": [2.65, 2.67], "adsorbate H": [0.72, 0.65], "surface O (which had bonds to 2 Hf)": [-1.32, -1.32]}}, "dipole_of_the_free_adsorbate_debye": 1.79, "shift_of_the_vacuum_level_on_adsorption_eV": 0.23, "other_relaxed_structures": [{"binding": "It is split into F (bonded to the surface's Hf) and H (bonded to the surface's O). Within the adsorbate 1 F–H bond opened.", "energy_from_the_same_zero_eV": -2.66}], "structure": {"about": "In Å, from the slab's nearest atom, with z along the outward normal.", "cell_ang": [[10.179, 0.0, 0.0], [0.0, 10.368, 0.0], [0.0, 0.0, 27.0]], "adsorbate": ["F -2.63 0.53 0.48", "H -0.69 0.38 0.56"], "nearest_atoms_of_the_slab": ["O 0.00 0.00 0.00", "Hf -3.64 1.51 -0.87", "O 0.44 2.74 -0.06", "Hf -0.29 -1.61 -1.27", "Hf 1.55 1.25 -0.91", "O -2.23 2.62 -1.64", "O -4.21 -0.14 -1.99", "O -4.81 2.74 0.03", "O 1.08 -0.31 -2.28", "O -1.40 -0.46 -2.88", "O 0.62 -2.94 -0.10", "O -2.09 -2.46 -1.55", "O -4.68 -2.60 -0.06", "O 0.52 2.24 -2.63"]}}, "orbital_levels_from_the_vacuum_eV": {"about": "A thin slab's edges differ from a thick crystal's, and may be those of either face. An empty level within 1.2 eV of the vacuum is left out.", "r²SCAN+rVV10": {"clean_slab_over_the_whole_zone": {"highest_filled": -7.39, "lowest_empty": -3.16}, "free_adsorbate": {"highest_filled": -10.07}, "with_the_adsorbate_on_the_mesh": {"highest_filled": -7.58, "lowest_empty": -3.38, "shares_of_those_on_the_adsorbate": [0.0, 0.0]}}, "HSE06": {"clean_slab_over_the_whole_zone": {"highest_filled": -8.09, "lowest_empty": -2.76}, "free_adsorbate": {"highest_filled": -11.42}, "with_the_adsorbate_on_the_mesh": {"highest_filled": -8.31, "lowest_empty": -3.02, "shares_of_those_on_the_adsorbate": [0.0, 0.0]}}}, "runs_below": "They are those on the slab with its adsorbate, and any that ran out of memory. The references' had like inputs, and are left out with their warnings. The first steps were stopped after six on purpose, which the DFT code can call a failure.", "run_times": ["search for poses with the learned potential PET-MAD-S 1.6.0 and D3 (98 atoms): 758 s on 16 vCPUs (AMD EPYC).", "r²SCAN+rVV10 first steps from several poses in the DFT code, 2 runs (98 atoms): 154 to 315 s each on 8 vCPUs (AMD EPYC).", "r²SCAN+rVV10 relaxation, 3 runs (98 atoms): 136 to 261 s each on 8 vCPUs (AMD EPYC).", "relaxations with a learned potential, and not DFT (98 atoms): 26 s on one shared H100.", "r²SCAN+rVV10 single point, 2 runs (98 atoms): 215 to 243 s each on 8 vCPUs (AMD EPYC).", "rev-vdW-DF2 and RPBE single points (98 atoms): 71 s on 8 vCPUs (AMD EPYC).", "HSE06 single point (98 atoms): 13 s on one H200.", "ωB97M-V single point (98 atoms): 25 s on one H200."]}